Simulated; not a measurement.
{"material": "Im-3m K(100) on Fm-3m LaBi(100)", "family": "joints between two conductors", "design": {"substrate": "LaBi", "film": "K", "fit": 1}, "method": "One abrupt interface between two stoichiometric slabs in vacuum, at 0 K, with the film strained to the substrate. Indices are on the axes of each space group's standard setting. Each crystal was relaxed beforehand in r²SCAN+rVV10 in VASP. The learned potential PET-MAD ranked its faces and endings, and with D3 chose the arrangement, and but for magnetic metals and some other magnets set the film's thinning and inner displacements and each slab's far face, which DFT holds as they are. r²SCAN+rVV10 in our DFT code (PAW, 480 eV, dipole correction) relaxed up to 6 Å on each side of the interface, and the same atoms of each slab alone, for up to three pairs of endings. The values are those of the pair with the highest work of separation less the cost of its two cuts, which is the potential's less what the bare slabs gain in DFT.", "check_against_measurements": {"summary": "The works were compared with published values for 30 pairs. The 6 pairs of solid elements, whose values rest on estimated surface energies, were 0.27 J/m² off (root mean square), but the 24 of a metal on a carbide, nitride or boride, mostly measured as liquid drops and then raised by 28% (the median by which the solid metals' calculated surface energies exceed their liquids' measured surface tensions), were 1.3 J/m² too high on average, and their differences hardly beat predicting none (1.15 against 1.26 J/m²). The work functions of 41 faces, nearly all of elements, were 0.31 eV off, and 0.11 eV too low on average. Works between other compounds, and the distance, are unchecked. About a fifth of the library was added after this comparison: most of its magnets, ordered alloys and semimetals, every crystal of over 24 atoms, and those with Pr, Nd or a noble gas.", "properties": {"work of separation": {"bar": "missed, with an error in a change of 1.18 J/m², against a bar of 0.45 and 1.44 for predicting no change", "least_change_taken_as_resolved": "1.45 J/m²"}, "contact potential": {"bar": "missed, with an error in a change of 0.41 eV, against a bar of 0.30 and 0.82 for predicting no change", "least_change_taken_as_resolved": "0.45 eV"}}}, "warnings": ["Nothing tests how far the two crystals would react in time, or whether this interface could be grown. Other faces, endings or oxygen contents can give very different values."], "caution": "Some of these results are doubtful; see the notes after them.", "substrate": {"formula": "LaBi", "space_group": "Fm-3m", "lattice_lengths_A": [6.63, 6.63, 6.63], "face": "(100)", "cells_in_the_ending": 1, "outer_planes_before_relaxing": "LaBi, LaBi at 3.3 Å", "on_the_relaxed_bare_face": "each element's outermost atom lies at a depth of 0.0 Å for Bi and 0.2 Å for La", "bare_work_function_eV": 3.84}, "film": {"formula": "K", "space_group": "Im-3m", "lattice_lengths_A": [5.304, 5.304, 5.304], "face": "(100)", "cells_in_the_ending": 1, "outer_planes_before_relaxing": "K, K at 2.7 Å", "note": "The lattice lengths are the unstrained crystal's, and the bare levels the strained film's.", "bare_work_function_eV": 2.23}, "fit": "4 cells of K(100) on 5 of LaBi(100), with [010] along [01-3], in 109.9 Å² and 60 atoms; the film is strained by −1.2% and −1.2% in the plane and +2.6% along its normal", "values": {"work_of_separation_J_per_m2": 0.43, "shortest_distance_across_A": 3.48, "contact_potential_eV": -1.6}, "standard_errors": {"contact_potential_eV": 0.07}, "definitions": {"work_of_separation_J_per_m2": "The energy to part the interface into two relaxed slabs, with the film still strained.", "shortest_distance_across_A": "The shortest distance between an atom of the substrate and one of the film.", "contact_potential_eV": "The film's work function less the substrate's, on the bare faces that join.", "standard_errors": "Rough allowances for tied endings, a field in a slab, charge in r²SCAN's bands or a semimetal's gap on the k-mesh. They aren't statistical, and leave out the method's own error."}, "search": ["the learned potential PET-MAD, with D3's dispersion, relaxed 32 placings, and has a work of separation of 0.46 J/m² for this one", "LaBi ends, before relaxing and in one cell of its face, in LaBi, LaBi at 3.3 Å"], "other_endings": [], "bonding": "shortest distance across 3.48 Å (K–Bi, the film's atom first); contacts within 1.17 times their covalent radii and 0.7 Å of both atoms' shortest: K–Bi 5.5 per nm² at 3.48–3.88 Å, K–La 1.8 per nm² at 3.82–3.84 Å", "structure": {"cell_A": [[4.688, 9.376, 0.0], [-9.376, 4.688, 0.0], [0.0, 0.0, 38.4]], "symbols": "La Bi La Bi La Bi La Bi La Bi La Bi La Bi La Bi La Bi La Bi La Bi La Bi La Bi La Bi La Bi La Bi La Bi La Bi La Bi La Bi K K K K K K K K K K K K K K K K K K K K", "substrate_atoms": 40, "positions_from_the_learned_potential_A": [[-2.35, 7.05, 7.36], [-0.0, 4.7, 7.22], [-4.69, 4.7, 10.51], [-2.35, 7.04, 10.57], [-2.34, 7.03, 13.87], [-4.69, 4.69, 13.84], [-4.69, 4.69, 16.99], [-2.33, 7.0, 17.47], [-2.35, 11.74, 7.36], [-0.0, 9.39, 7.22], [-4.69, 9.39, 10.51], [-2.35, 11.73, 10.57], [-2.34, 11.73, 13.87], [-4.68, 9.38, 13.82], [-4.67, 9.34, 16.95], [-2.36, 11.73, 17.56], [-7.04, 7.05, 7.36], [-4.69, 4.7, 7.22], [-0.0, 0.01, 10.51], [-7.04, 7.04, 10.57], [-7.03, 7.03, 13.84], [-4.69, 14.06, 13.84], [4.68, 9.37, 16.99], [-7.03, 7.04, 17.25], [2.34, 7.05, 7.36], [-4.69, 9.39, 7.22], [-0.0, 4.7, 10.51], [2.34, 7.04, 10.57], [2.34, 7.04, 13.87], [0.0, 4.7, 13.84], [0.02, 4.68, 16.99], [2.34, 7.03, 17.44], [-2.35, 2.36, 7.36], [-0.0, 0.02, 7.22], [-0.0, 9.39, 10.51], [-2.35, 2.35, 10.57], [-2.34, 2.35, 13.85], [-0.01, 9.38, 13.82], [-0.0, 9.41, 16.95], [-2.33, 2.33, 17.26], [-4.84, 10.59, 31.18], [-1.33, 11.76, 28.38], [-4.86, 10.58, 25.71], [-1.3, 11.63, 22.88], [-4.87, 11.02, 20.37], [-7.18, 5.9, 31.18], [-3.68, 7.07, 28.38], [-7.2, 5.9, 25.71], [-3.67, 7.18, 22.97], [-7.22, 5.88, 20.5], [-0.15, 8.24, 31.18], [3.35, 9.41, 28.38], [-0.17, 8.24, 25.71], [3.3, 9.48, 23.18], [-0.06, 7.75, 20.34], [-2.49, 3.56, 31.18], [1.01, 4.72, 28.38], [-2.52, 3.55, 25.71], [1.08, 4.68, 23.25], [-2.46, 3.63, 20.48]], "relaxed_positions_A": [[-2.35, 7.05, 7.36], [-0.0, 4.7, 7.22], [-4.69, 4.7, 10.51], [-2.35, 7.04, 10.57], [-2.34, 7.03, 13.86], [-4.69, 4.69, 13.82], [-4.7, 4.69, 17.0], [-2.33, 7.02, 17.42], [-2.35, 11.74, 7.36], [-0.0, 9.39, 7.22], [-4.69, 9.39, 10.51], [-2.35, 11.73, 10.57], [-2.35, 11.73, 13.87], [-4.69, 9.38, 13.81], [-4.68, 9.34, 16.96], [-2.37, 11.73, 17.45], [-7.04, 7.05, 7.36], [-4.69, 4.7, 7.22], [-0.0, 0.01, 10.51], [-7.04, 7.04, 10.57], [-7.04, 7.03, 13.83], [-4.69, 14.07, 13.83], [4.66, 9.38, 17.01], [-7.03, 7.04, 17.23], [2.34, 7.05, 7.36], [-4.69, 9.39, 7.22], [-0.0, 4.7, 10.51], [2.34, 7.04, 10.57], [2.34, 7.04, 13.86], [0.0, 4.7, 13.83], [0.02, 4.68, 17.02], [2.33, 7.04, 17.39], [-2.35, 2.36, 7.36], [-0.0, 0.02, 7.22], [-0.0, 9.39, 10.51], [-2.35, 2.35, 10.57], [-2.35, 2.35, 13.83], [-0.01, 9.38, 13.8], [-0.02, 9.42, 16.96], [-2.35, 2.34, 17.24], [-4.81, 10.59, 31.3], [-1.31, 11.76, 28.5], [-4.84, 10.58, 25.83], [-1.3, 11.64, 22.94], [-4.86, 11.1, 20.36], [-7.16, 5.9, 31.3], [-3.66, 7.07, 28.5], [-7.18, 5.9, 25.83], [-3.66, 7.17, 23.01], [-7.17, 5.91, 20.52], [-0.12, 8.24, 31.3], [3.38, 9.41, 28.5], [-0.15, 8.24, 25.83], [3.29, 9.48, 23.21], [-0.06, 7.67, 20.35], [-2.47, 3.56, 31.3], [1.03, 4.72, 28.5], [-2.49, 3.55, 25.83], [1.11, 4.67, 23.25], [-2.45, 3.59, 20.5]], "largest_force_eV_per_A": 0.028}, "notes_on_the_results": {"warnings": ["LaBi has few states at its Fermi level, which its faces, strain or doping can therefore move, and it's calculated without spin–orbit coupling. On this k-mesh its slab shows a gap of 0.13 eV, within which that level is unsure, and the standard errors allow half of it."]}, "run_times": ["structure search with the learned potential PET-MAD and D3 (60 atoms): 54 s on 16 vCPUs (AMD EPYC).", "r²SCAN+rVV10 relaxation of a slab in our DFT code, 2 runs (40 to 60 atoms): 48 to 104 s each on 16 vCPUs (AMD EPYC).", "r²SCAN+rVV10 single point of a slab in our DFT code (60 atoms): 267 s on 60 vCPUs (AMD EPYC).", "r²SCAN+rVV10 single point of a slab in our DFT code (40 atoms): 85 s on 16 vCPUs (AMD EPYC).", "r²SCAN+rVV10 relaxation of a slab in our DFT code (20 atoms): 65 s on 16 vCPUs (Intel Xeon).", "r²SCAN+rVV10 single point of a slab in our DFT code (20 atoms): 160 s on 16 vCPUs (Intel Xeon)."]}